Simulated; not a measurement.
{"step": "AlH(CH3)2* → Al(CH3)2* + H*", "covered_by": "Me-amd*, 5 in the cell, or 3.0 a nm²", "abbreviations": {"Me-amd": "N,N'-dimethylacetamidinate, C4H9N2"}, "face": "NiAl(110)", "about": "Part of a network of reactions for the thermal atomic layer deposition of NiAl on itself. The slab was cut from the crystal at rev-vdW-DF2's lattice (a = 2.881 Å), and is 6.2 Å thick, with its lowest 50% of atoms held and Al and Ni outermost. In rev-vdW-DF2 it had the lowest surface energy of 8 endings of 5 low-index faces that aren't polar, each in its smallest cell, at chemical potentials midway between those of the film's equilibria with its two neighbouring solids. In rev-vdW-DF2's tests of this slab with Cl, CO and an adatom, a finer k-mesh than the energies' moved an energy of adsorption by up to 0.02 eV (1.2%), a wider cell (where the site was the same) by 0.01 eV (1.1%), and more held layers by 0.04 eV (2.9%), where the percentages are of those energies' mean size.", "method": "Plane-wave PAW DFT in our DFT code. rev-vdW-DF2 made the structures and vibrations, from starts that learned potentials proposed, and r²SCAN+rVV10, optB88-vdW and RPBE are single points on those structures. optB88-vdW is close kin to rev-vdW-DF2, so their agreement shows little. RPBE has no dispersion, so it binds large fragments too weakly, to the slab and to each other. A star marks what is adsorbed. Energies are electronic, with no zero-point energy unless they say so. PET-MAD ran with D3 dispersion. The slab is Al56Ni56, with its lowest 56 atoms held, in a cell of 1.64 nm² by 25 Å, with a dipole correction. Its k-mesh is 2×2 shifted for structures and 3×3 for energies, which are extrapolated from a Gaussian smearing of 0.2 eV. Each energy had a search for lower electronic states. rev-vdW-DF2's also tested for a magnet, and the other methods have spin only where it found one. In a bond or a structure the slab's atoms are marked (s) and the layer's (l), and z is from the slab's highest atom under the layer alone. Atoms count as bonded within 1.22 times the sum of their covalent radii plus 0.1 Å, and hollows of different stacking aren't told apart. Wavenumbers are with the slab held still, so by the reduced mass the stretch of a bond to one of its atoms is too low, by up to about half where that atom is much the lighter. The layer is held still too, so the stretch of a heavy atom's bond to one of its light atoms can be several times too low. The layer's copies are spectators, and whatever the equation names is added to them. Every structure has that same count, which stay whole on the slab but are arranged anew, and its energy is taken against the layer alone, as its own search arranged it, which needn't be the lowest way. What is added can squeeze the spectators into the rest of a small cell, which can cost more than on a wide face at this coverage. Only a metal atom that is added, bare or in a complex, may bond to spectators, and not if one of its ligands is their like. Any other bond to one counts as another species, and so as another step. Whether such a layer would form, or last at a process's temperature, isn't tested here. Each reactant and product is at its lowest found, in a cell of its own with the whole layer. But AlH(CH3)2* was sought by landing the free molecule, so a lower form may lie behind a barrier. A path may pass through such a form, and the values still count from the given one.", "the_layer_alone_in_rev-vdW-DF2": {"copies_by_their_bonds": {"N to 1 Al (×2)": 3, "N to 1 Al; N to 1 Ni": 2}}, "search": "The learned potential PET-MAD began 18 scans and 40 guesses with the bonds half made, tried tops in 64 further arrangements of the spectators, and refined the lowest. DFT tried 2 of its lowest paths, and a lower one may exist. Moves between sites, of the spectators too, are taken to be faster than the step.", "known_errors": ["Against 15 barriers of small molecules on Ru, Rh, Ir and NiAl, derived from measurements (three are those of functionals that match molecular beams, one of them RPBE), the mean absolute error was 0.41 eV (46% of the mean size) in rev-vdW-DF2, 0.50 (55%) in r²SCAN+rVV10, 0.35 (39%) in optB88-vdW and 0.16 (18%) in RPBE. On average rev-vdW-DF2 put the 7 from the gas 0.56 eV (77%) too low, the 5 splittings on the surface 0.29 eV (31%) too low and the 3 recombinations 0.28 eV (22%) too high. In rev-vdW-DF2, 29 differences between them of over 0.2 eV (0.87 on average) were 58% off, and 86% had the right sign. So rev-vdW-DF2 missed our pass mark (0.2 eV and 25%, with differences under 50% off and 85% right in sign). RPBE met it. Trends between faces are barely tested. No measured case had a halogen, a precursor or a large ligand, or was on Mo or a silicide.", "In all 26 whole reactions that were checked against tabulated enthalpies (of metal halides, carbonyls and RuO₄), all four methods put the way from the gaseous precursor to the film too far uphill, by a mean 1.6 to 1.9 eV a molecule (47% to 57% of the mean size). Their spread doesn't show this error, and how it's shared among the steps is unknown.", "That check is of clean faces. Among spectators only two values were checked, water's binding among O on Ru and CO's barrier to burning among O on Rh (with 0.44 of a layer, against the measured 0.5), and the mean absolute error was 0.18 eV (20% of the mean size) in rev-vdW-DF2, 0.33 (37%) in r²SCAN+rVV10, 0.18 (21%) in optB88-vdW and 0.27 (30%) in RPBE. These are too few for a pass.", "A lower arrangement may exist. A fragment that is no step's reactant has seldom had such a start.", "Of 161 random states and tops on covered faces, a search twice as long from another seed found one lower by over 0.1 eV for 29 (18%), by 1.12 eV at most, and only a higher one for 25. It found one for 1 of the 2 that had none.", "In 14 random cases with no spin in the narrower cells, VASP's r²SCAN+rVV10 gave the saddles' heights over their two ends within 0.008 eV of this program's on average (1.0% of their mean size), and 0.04 eV at worst."], "outcome": "The top is a saddle that was converged on DFT's forces, with a negative curvature along its mode. DFT relaxations from its two sides gave the structures before and after it. Those could stop at 0.05 eV/Å, so either may be a shelf and no true minimum.", "top_above_the_reactants_eV": {"covered": {"rev-vdW-DF2": 0.01, "r²SCAN+rVV10": 0.0, "optB88-vdW": 0.02, "RPBE": -0.01, "range": "0.03 eV, of values near zero (0.02 eV without RPBE)"}, "clean": {"rev-vdW-DF2": 0.06, "r²SCAN+rVV10": 0.05, "optB88-vdW": 0.08, "RPBE": 0.06}}, "top_above_the_free_molecule_eV": {"covered": {"rev-vdW-DF2": -0.94, "r²SCAN+rVV10": -1.43, "optB88-vdW": -0.89, "RPBE": 1.46, "range": "2.89 eV, 245% of their mean size (0.54 eV without RPBE)", "signs": "differ, but only by RPBE's"}, "clean": {"rev-vdW-DF2": -1.72, "r²SCAN+rVV10": -2.04, "optB88-vdW": -1.64, "RPBE": -1.01}}, "top_above_the_products_eV": {"covered": {"rev-vdW-DF2": 0.63, "r²SCAN+rVV10": 0.62, "optB88-vdW": 0.65, "RPBE": 0.79, "range": "0.17 eV, 25% of their mean size (0.03 eV without RPBE)"}, "clean": {"rev-vdW-DF2": 0.17, "r²SCAN+rVV10": 0.19, "optB88-vdW": 0.15, "RPBE": 0.17}}, "reaction_energy_eV": {"covered": {"rev-vdW-DF2": -0.62, "r²SCAN+rVV10": -0.62, "optB88-vdW": -0.64, "RPBE": -0.8, "range": "0.18 eV, 27% of their mean size (0.02 eV without RPBE)", "signs": "agree"}, "clean": {"rev-vdW-DF2": -0.1, "r²SCAN+rVV10": -0.14, "optB88-vdW": -0.07, "RPBE": -0.11}}, "rise_of_the_top_from_the_clean_face_eV": {"rev-vdW-DF2": 0.78, "r²SCAN+rVV10": 0.6, "optB88-vdW": 0.75, "RPBE": 2.47, "range": "1.87 eV, 163% of their mean size (0.18 eV without RPBE)", "signs": "agree"}, "entrance": {"about": "A rough estimate of what it costs to get through the layer. PET-MAD pressed the molecule through the layer onto the slab and lifted it off in several ways, and DFT relaxed only the highest point of the lowest one or two, with the height of its centre held and springs that keep its bonds from stretching far, which can raise it. A point whose layer then moved by over 0.8 Å is passed over, so the easiest way in may be lower. It lay 5.8 Å from the slab. That is no saddle, it includes any rearranging of the layer, and the factor has no entropy. The layer moved by up to 0.5 Å in that relaxation, so a point further in may lie higher.", "above_the_free_molecule_eV": {"r²SCAN+rVV10": 0.05, "optB88-vdW": 0.12, "RPBE": 0.89, "signs": "agree"}, "°C": [200, 300, 400], "log10_Boltzmann_factor": {"rev-vdW-DF2": [-1.7, -1.4, -1.2], "r²SCAN+rVV10": [-0.5, -0.4, -0.4], "optB88-vdW": [-1.2, -1.0, -0.9], "RPBE": [-9.5, -7.8, -6.7], "range": [9.0, 7.4, 6.3], "range_without_RPBE": [1.2, 1.0, 0.8]}}, "rates": {"about": "By transition-state theory, at kT/h over the highest in free energy of the top and the two sides, with no tunnelling, diffusion or count of equivalent paths. Where two fragments meet, a constant is per site, and is to be multiplied by both coverages. The adsorbate's atoms vibrate harmonically on a rigid slab, with imaginary modes and those under 50 cm⁻¹ raised to that, which understates the entropy of what is loosely bound. They leave out the layer's own vibrations and the entropy of its arrangements.", "°C": [200, 300, 400], "forward": {"rev-vdW-DF2_zero_point_change_to_the_top_eV": -0.03, "rev-vdW-DF2_prefactor_over_the_top_at_300_°C_per_s": "5.4e+12", "log10_rate_constant_per_s": {"rev-vdW-DF2": [12.9, 12.9, 12.9], "r²SCAN+rVV10": [13.0, 13.0, 13.0], "optB88-vdW": [12.8, 12.8, 12.8], "RPBE": [13.0, 13.1, 13.1], "range": [0.2, 0.3, 0.3], "range_without_RPBE": [0.2, 0.2, 0.2]}}, "backward": {"rev-vdW-DF2_zero_point_change_to_the_top_eV": -0.03, "rev-vdW-DF2_prefactor_over_the_top_at_300_°C_per_s": "2.2e+13", "log10_rate_constant_per_s": {"rev-vdW-DF2": [6.9, 8.1, 8.9], "r²SCAN+rVV10": [6.9, 8.1, 9.0], "optB88-vdW": [6.6, 7.9, 8.7], "RPBE": [5.1, 6.7, 7.7], "range": [1.8, 1.4, 1.3], "range_without_RPBE": [0.3, 0.2, 0.3]}}, "from_the_gas": {"about": "Of an ideal gas that is trapped at every collision, and then either leaves or takes this step, on 15 sites a nm². It assumes a free way to where the path begins, which may be a ready hole in the layer, so the real chance may be orders of magnitude lower, as by the entrance's factor.", "collisions_per_site_and_s_at_10_Pa": [11000.0, 9600.0, 8900.0], "log10_chance_per_collision_if_the_way_in_is_free": {"rev-vdW-DF2": [0.0, 0.0, -0.1], "r²SCAN+rVV10": [0.0, 0.0, 0.0], "optB88-vdW": [0.0, 0.0, -0.1], "RPBE": [-22.2, -19.2, -17.1], "range": [22.2, 19.2, 17.1], "range_without_RPBE": [0.0, 0.0, 0.1]}}}, "in_rev-vdW-DF2": {"apart": {"AlH(CH3)2*": "Al to 1 Al and 2 Ni; H to 1 Ni", "Al(CH3)2*": "Al to 1 Al and 1 Ni; Al to a spectator's N", "H*": "H to 2 Ni"}, "along_the_path": {"before": {"eV_against_the_top_on_the_structures_mesh": 0.0, "parting_Al1–H10_Å": 1.83, "bonded": "Al to 1 Al and 2 Ni; H to 1 Ni"}, "top": {"eV_against_the_top_on_the_structures_mesh": 0.0, "parting_Al1–H10_Å": 1.96, "bonded": "Al to 1 Al and 2 Ni; H to 1 Ni"}, "after": {"eV_against_the_top_on_the_structures_mesh": -0.21, "parting_Al1–H10_Å": 3.48, "bonded": "Al to 2 Al and 2 Ni; H to 1 Al and 2 Ni"}}, "at_the_top": {"bonds_to_the_slab_Å": {"Al1–Ni(s)": [2.57, 2.58], "Al1–Al(s)": [2.74], "H10–Ni(s)": [1.53]}, "own_bonds_Å": {"Al1–C2": 2.02, "Al1–C6": 2.03, "Al1–H10": 1.96}, "bader_charge_e": -0.01, "bader_charges_e": {"Al1": 1.9, "C2": -0.66, "C6": -0.64}, "work_function_eV": {"the_layer_alone": 2.57, "with_it": 2.73}, "wavenumbers_cm-1": "140i 81 110 155 166 174 218 238 238 250 525 547 580 612 636 708 774 1133 1146 1391 1394 1403 1405 1753 2893 2895 2962 2984 2998 3032", "to_the_nearest_spectators_Å": ["H9–H(l) 1.97", "H7–H(l) 2.35", "H7–H(l) 2.53"], "structure_Å": "Al1 0.00 0.00 1.70; C2 -0.51 -1.55 2.89; H3 -0.37 -1.34 3.97; H4 -1.60 -1.64 2.71; H5 -0.09 -2.53 2.64; C6 0.06 1.57 2.99; H7 0.17 2.55 2.50; H8 0.95 1.41 3.63; H9 -0.80 1.62 3.68; H10 1.58 0.93 1.03; Al(s) -0.97 1.37 -0.45; Ni(s) -0.85 -1.13 -0.46; Ni(s) 1.38 0.46 -0.41; H(l) -2.52 0.75 3.28; H(l) -1.73 3.75 3.19; H(l) 2.44 3.60 2.17"}}, "notes": ["Some of the clean face's values are from a cell of another width.", "In RPBE the reactant lies above the free molecule at this structure, so barriers and rates from that state mean little there."], "run_times": ["a search for a fragment's layers with the learned potential PET-MAD (232 atoms): 5,653 s on 16 vCPUs (AMD EPYC).", "anneals by molecular dynamics, and relaxations with a learned potential, and not DFT (187 atoms): 115 s on one shared H100.", "relaxations with a learned potential, and not DFT (187 atoms): 2 s on one shared H100.", "rev-vdW-DF2 relaxation of a slab in our DFT code, 4 runs (187 atoms): 603 to 899 s each on 16 vCPUs (AMD EPYC).", "rev-vdW-DF2 single point on a slab in our DFT code, with a search for lower electronic states, 3 runs (187 to 197 atoms): 85 to 566 s each on 16 vCPUs (AMD EPYC, Intel Xeon).", "a search for a fragment's poses with the learned potential PET-MAD (122 atoms): 1,419 s on 16 vCPUs (AMD EPYC).", "a search for a step's saddles with the learned potential PET-MAD, 2 runs (122 to 197 atoms): 492 to 2,722 s each on 16 vCPUs (AMD EPYC, Intel Xeon).", "a search for a fragment's poses among spectators with the learned potential PET-MAD (197 atoms): 3,674 s on 16 vCPUs (Intel Xeon).", "rev-vdW-DF2 search for a saddle and its ends in our DFT code, with the learned potential PET-MAD choosing the steps (197 atoms): 1,006 s on 16 vCPUs (AMD EPYC).", "r²SCAN+rVV10 single point on a slab in our DFT code, with a search for lower electronic states, 2 runs (187 to 197 atoms): 417 to 454 s each on 16 vCPUs (AMD EPYC, Intel Xeon).", "optB88-vdW single point on a slab in our DFT code, with a search for lower electronic states, 2 runs (187 to 197 atoms): 106 to 108 s each on 16 vCPUs (AMD EPYC).", "RPBE single point on a slab in our DFT code, with a search for lower electronic states, 2 runs (187 to 197 atoms): 101 to 143 s each on 16 vCPUs (AMD EPYC, Intel Xeon).", "rev-vdW-DF2 force constants of an adsorbate by finite differences in our DFT code, 2 runs (197 atoms): 797 to 2,121 s each on 16 vCPUs (AMD EPYC, Intel Xeon)."]}